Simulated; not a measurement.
{"material": "amorphous SiO₂/largely crystalline HfO₂ with an oxide layer of 75% Y and 25% Ti", "family": "dipole layers between amorphous silica and largely crystalline hafnia", "design": {"dopant": "Ti", "codopant": "Y", "share": 75}, "added_cations_1e14_per_cm2": {"Ti": 1.81, "Y": 5.44}, "method": "Learned potentials made this structure. NEP89 quenched the two films, and PET-MAD relaxed them, and then, with every mass set to 25 u, melted the middle of the stack at 5000 K, held it at 3200 K for 4.5 ps, cooled it to 1400 K in 9 ps and then to 100 K, and relaxed it. r²SCAN at 500 eV (PAW, Γ point, dipole correction) then relaxed it for up to 12 steps, towards 0.12 eV/Å. Atoms tagged 0 stayed where the potentials put them, and those tagged 2 moved as one body. The undoped stacks' and crystalline oxides' values were calculated beforehand in the DFT code, with the same PAW files. A threshold shift is the vacuum step of a blank, which is the same stack with a layer of HfO₂, less this stack's.", "check_against_measurements": "This method missed its check: for six elements, differences between mean shifts were 0.32 V off, where 0.25 was allowed and predicting no change gives 0.44. That supports a large change's direction, and not its size. The other quantities are unchecked. Measured with Ti alone, in other stacks: about +0.25 V for 1 nm of its oxide (Maeng et al., Applied Physics Letters 96, 082905, 2010). Measured with Y alone, in other stacks: −0.14 V for 0.1 nm of its oxide, and −0.22 V for 0.7 nm (Zheng et al., IEEE Transactions on Electron Devices, 2022).", "limits": "There is no silicon channel, gate metal or fixed charge, and the layer was put at the interface by hand. The potentials have no explicit long-range electrostatics. PET-MAD's energies favour large dipoles more than r²SCAN's do, so it probably exaggerates differences between layers. The slab's free faces can set its gap. The melt's height is fixed by an assumed volume for each oxide, which the added thickness mostly repeats.", "note": "This is one small glass. Its step scatters from glass to glass by 0.6 to 1.2 V, depending on the layer, so only the mean of many is a prediction. A state's shares are as the DFT code divides it among the atoms, and another division would give other shares.", "zero_of_the_shifts": "The blank only adds HfO₂ to HfO₂, which should shift nothing, yet its vacuum step lies 0.26 ± 0.05 V from that of the stack with no layer, for an unknown cause. So the zero of these shifts is unsure by about that much, and those from the blank were mostly more negative than the measured ones. This layer's mean shift is negative from the blank and positive from the stack with no layer, so the calculation doesn't show which way it moves a threshold.", "threshold_shift_of_all_cells_V": {"mean": -0.217, "standard_error": 0.07, "cells": 128, "mean_from_the_stack_with_no_layer": 0.047}, "r2SCAN": {"vacuum_step_hafnia_less_silica_eV": -1.708, "slab_gap_eV": 3.811, "highest_filled_state_shares": {"O": 0.93, "Si": 0.03, "Hf": 0.0, "Y": 0.03, "Ti": 0.0}, "lowest_empty_state_shares": {"O": 0.23, "Si": 0.0, "Hf": 0.04, "Y": 0.02, "Ti": 0.71}, "threshold_shift_V": 0.732, "largest_force_left_eV_per_angstrom": 1.329, "dopants": {"Ti": {"effective_coordination_number": 4.08, "oxygen_bond_angstrom": 1.826, "share_of_its_oxygens_on_Si": 0.25, "share_of_its_oxygens_on_Hf": 0.38}, "Y": {"effective_coordination_number": 5.23, "oxygen_bond_angstrom": 2.263, "share_of_its_oxygens_on_Si": 0.48, "share_of_its_oxygens_on_Hf": 0.52}}, "Si_O_Si_bridges": 42, "oxygens_on_one_Si": 12, "O_O_bonds": 0}, "structure_from_the_learned_potentials": {"cell_angstrom": [10.5, 10.5, 29.0], "elements": "O O O O O O Si O Si Si Si O O O O O Si Si Si O O O O O O Si Si Si O O O Si O O O O Si O O O O Si O O O O Si Si O O Si Si O O Si O O O O O Si Si Si Si O O O Si O O O Si O O Hf O O Hf O Hf O O O Hf O Hf O O O O Hf O Hf Hf Hf Hf O O O O O O Hf O O O Hf O Hf O O O O Hf O O Hf Hf O O O Hf O O Hf O Hf O O O Hf Hf O O O Hf Hf O O O O Hf O O O O O O Y O Y O O O Y Ti O Ti O O O O Y Y Y", "tags": "101110011011010001010010011000100001011110010000100011110011111001010101211122122221221112212111211211222111121122221212211221122111221221112221111111111111111111111", "positions_angstrom": [[8.154, 2.322, 10.251], [5.072, 6.774, 6.489], [5.501, 6.005, 9.96], [7.631, 4.533, 11.631], [1.13, 6.949, 9.532], [7.881, 7.636, 6.152], [1.552, 8.604, 6.494], [5.763, 8.407, 10.808], [4.138, 5.159, 9.824], [4.148, 9.952, 6.327], [8.227, 9.637, 16.294], [2.973, 5.594, 10.909], [2.979, 3.093, 6.396], [9.161, 2.323, 13.954], [3.766, 5.393, 8.219], [9.77, 1.144, 8.584], [4.413, 2.364, 6.628], [8.925, 0.681, 13.806], [8.202, 1.289, 8.987], [4.42, 3.616, 10.24], [1.189, 4.68, 7.978], [5.832, 3.13, 6.32], [3.162, 8.698, 10.54], [2.469, 7.542, 7.359], [9.342, 5.638, 5.431], [2.584, 6.484, 12.235], [4.399, 8.613, 11.671], [9.357, 4.074, 5.877], [6.7, 7.83, 8.343], [0.802, 9.751, 7.358], [2.069, 5.77, 13.597], [0.252, 5.694, 8.839], [4.373, 0.968, 5.779], [9.897, 6.681, 7.838], [2.63, 5.498, 5.896], [7.948, 6.888, 10.437], [3.447, 0.871, 8.781], [8.013, 0.568, 12.477], [0.788, 9.655, 9.885], [5.935, 1.813, 11.56], [9.495, 5.958, 12.489], [7.42, 2.819, 6.6], [1.883, 1.278, 8.598], [1.201, 2.748, 13.83], [0.444, 3.66, 5.789], [4.423, 2.023, 8.216], [1.805, 4.212, 6.521], [0.62, 0.262, 8.597], [8.742, 6.648, 18.118], [3.784, 10.035, 7.919], [9.432, 7.019, 6.298], [6.34, 7.835, 6.766], [8.014, 0.264, 15.127], [9.81, 5.044, 9.971], [6.485, 7.294, 9.874], [3.975, 7.275, 12.565], [8.34, 2.939, 5.191], [7.462, 1.465, 7.533], [0.864, 3.462, 18.096], [3.797, 0.961, 10.354], [4.445, 2.253, 11.121], [8.706, 5.589, 11.087], [10.468, 2.866, 14.861], [3.541, 6.37, 6.944], [8.438, 3.956, 7.275], [7.427, 0.124, 9.868], [2.795, 9.296, 5.622], [7.337, 1.187, 11.151], [5.598, 9.187, 6.202], [9.55, 8.689, 16.177], [0.24, 7.899, 5.755], [1.559, 8.273, 10.385], [7.686, 3.201, 21.79], [2.916, 0.478, 14.78], [2.154, 6.676, 19.678], [5.096, 5.201, 16.367], [7.685, 10.202, 21.791], [3.847, 1.447, 22.288], [6.074, 6.845, 18.09], [1.182, 6.696, 23.383], [7.73, 1.449, 23.748], [10.214, 6.698, 21.989], [10.213, 3.198, 21.991], [7.451, 3.199, 19.625], [2.477, 4.947, 23.759], [1.182, 3.196, 23.383], [3.559, 8.404, 20.164], [1.093, 1.447, 19.757], [7.822, 6.222, 14.878], [7.729, 4.949, 23.746], [6.437, 3.196, 23.377], [3.507, 6.687, 18.083], [9.099, 4.947, 22.275], [2.164, 3.21, 19.657], [4.822, 4.94, 18.476], [7.411, 10.254, 19.69], [0.036, 1.447, 23.803], [3.578, 3.468, 15.2], [1.524, 7.792, 15.348], [5.29, 1.446, 23.809], [3.478, 10.095, 18.129], [5.924, 10.136, 18.279], [1.183, 10.196, 23.383], [0.035, 4.948, 23.805], [2.436, 6.7, 21.802], [6.32, 4.965, 19.827], [10.088, 4.961, 18.552], [8.825, 4.994, 20.171], [4.804, 1.391, 18.401], [10.212, 10.196, 21.992], [8.756, 3.403, 18.139], [1.046, 8.424, 19.839], [4.96, 10.197, 21.996], [6.436, 6.696, 23.376], [2.477, 1.45, 23.76], [5.289, 8.446, 23.808], [4.807, 8.483, 18.629], [9.1, 1.447, 22.276], [3.569, 1.391, 20.096], [2.434, 3.201, 21.8], [7.687, 6.701, 21.79], [7.47, 6.728, 19.696], [4.68, 7.759, 15.446], [2.477, 8.449, 23.757], [3.849, 8.446, 22.286], [8.847, 8.519, 19.986], [10.117, 8.318, 18.322], [5.289, 4.946, 23.808], [7.729, 8.448, 23.745], [8.761, 1.407, 20.061], [2.108, 10.211, 19.624], [6.398, 6.828, 16.033], [0.035, 8.446, 23.805], [4.96, 3.197, 21.996], [10.096, 4.437, 15.094], [6.436, 10.196, 23.378], [9.1, 8.447, 22.275], [6.435, 3.285, 14.697], [6.272, 1.518, 19.833], [6.297, 8.43, 20.035], [4.961, 6.696, 21.994], [3.847, 4.946, 22.287], [2.434, 10.203, 21.801], [3.568, 5.005, 20.123], [0.142, 1.723, 15.997], [3.604, 3.237, 18.217], [0.738, 10.032, 17.884], [1.383, 7.614, 11.925], [8.025, 4.359, 13.68], [0.768, 6.633, 18.043], [1.052, 9.952, 15.532], [8.489, 10.234, 17.826], [1.023, 4.999, 20.036], [6.844, 8.825, 16.13], [3.076, 6.309, 15.577], [2.877, 2.217, 14.093], [5.063, 1.348, 16.294], [5.291, 3.183, 15.96], [10.242, 10.301, 13.838], [3.65, 2.448, 12.502], [4.707, 9.722, 12.798], [6.027, 3.223, 17.915], [10.108, 1.592, 18.149], [4.944, 9.968, 14.882], [10.43, 6.593, 14.266]]}, "structure_after_r2SCAN": {"cell_angstrom": [10.5, 10.5, 29.0], "elements": "O O O O O O Si O Si Si Si O O O O O Si Si Si O O O O O O Si Si Si O O O Si O O O O Si O O O O Si O O O O Si Si O O Si Si O O Si O O O O O Si Si Si Si O O O Si O O O Si O O Hf O O Hf O Hf O O O Hf O Hf O O O O Hf O Hf Hf Hf Hf O O O O O O Hf O O O Hf O Hf O O O O Hf O O Hf Hf O O O Hf O O Hf O Hf O O O Hf Hf O O O Hf Hf O O O O Hf O O O O O O Y O Y O O O Y Ti O Ti O O O O Y Y Y", "tags": "101110011011010001010010011000100001011110010000100011110011111001010101211122122221221112212111211211222111121122221212211221122111221221112221111111111111111111111", "positions_angstrom": [[8.11, 2.387, 10.185], [5.072, 6.774, 6.489], [5.527, 5.995, 9.948], [7.622, 4.611, 11.549], [1.135, 6.95, 9.507], [7.881, 7.636, 6.152], [1.552, 8.604, 6.494], [5.737, 8.358, 10.858], [4.146, 5.186, 9.808], [4.148, 9.952, 6.327], [8.213, 9.808, 15.917], [2.998, 5.656, 10.897], [2.979, 3.093, 6.396], [9.212, 2.592, 13.773], [3.766, 5.393, 8.219], [9.77, 1.144, 8.584], [4.413, 2.364, 6.628], [9.021, 0.957, 13.648], [8.202, 1.289, 8.987], [4.386, 3.635, 10.179], [1.189, 4.68, 7.978], [5.832, 3.13, 6.32], [3.163, 8.648, 10.509], [2.469, 7.542, 7.359], [9.342, 5.638, 5.431], [2.495, 6.519, 12.189], [4.356, 8.611, 11.676], [9.357, 4.074, 5.877], [6.7, 7.83, 8.343], [0.802, 9.751, 7.358], [1.922, 5.822, 13.513], [0.252, 5.694, 8.839], [4.373, 0.968, 5.779], [9.897, 6.681, 7.838], [2.63, 5.498, 5.896], [7.972, 6.961, 10.395], [3.447, 0.871, 8.781], [7.995, 0.735, 12.442], [0.785, 9.665, 9.873], [5.885, 1.864, 11.516], [9.479, 6.057, 12.433], [7.42, 2.819, 6.6], [1.883, 1.278, 8.598], [1.195, 3.116, 13.619], [0.444, 3.66, 5.789], [4.423, 2.023, 8.216], [1.805, 4.212, 6.521], [0.62, 0.262, 8.597], [8.158, 6.933, 17.57], [3.784, 10.035, 7.919], [9.432, 7.019, 6.298], [6.34, 7.835, 6.766], [8.198, 0.603, 15.029], [9.819, 5.054, 9.97], [6.483, 7.302, 9.872], [3.87, 7.322, 12.677], [8.34, 2.939, 5.191], [7.462, 1.465, 7.533], [0.515, 3.632, 17.749], [3.77, 0.963, 10.356], [4.404, 2.288, 11.069], [8.716, 5.657, 11.04], [10.503, 3.143, 14.697], [3.541, 6.37, 6.944], [8.438, 3.956, 7.275], [7.412, 0.155, 9.886], [2.795, 9.296, 5.622], [7.296, 1.28, 11.112], [5.598, 9.187, 6.202], [9.506, 8.831, 15.822], [0.24, 7.899, 5.755], [1.546, 8.284, 10.341], [7.337, 3.402, 21.382], [2.811, 0.702, 14.575], [1.792, 6.859, 19.268], [5.145, 5.499, 15.998], [7.336, 10.403, 21.382], [3.498, 1.648, 21.879], [5.618, 6.985, 17.93], [0.833, 6.897, 22.974], [7.38, 1.65, 23.339], [9.865, 6.899, 21.58], [9.864, 3.399, 21.582], [7.127, 3.383, 19.227], [2.128, 5.148, 23.35], [0.833, 3.397, 22.974], [3.214, 8.602, 19.68], [0.752, 1.643, 19.396], [7.826, 6.386, 14.754], [7.38, 5.149, 23.337], [6.087, 3.396, 22.968], [3.081, 6.72, 17.651], [8.75, 5.148, 21.866], [1.827, 3.406, 19.275], [4.498, 5.136, 18.148], [7.032, 10.428, 19.268], [-0.313, 1.647, 23.395], [3.491, 3.851, 14.966], [1.558, 8.04, 15.052], [4.941, 1.646, 23.4], [3.114, 10.387, 17.674], [5.611, 10.337, 17.736], [0.833, 10.396, 22.975], [-0.314, 5.148, 23.396], [2.087, 6.901, 21.393], [5.976, 5.122, 19.531], [9.757, 5.12, 18.087], [8.497, 5.238, 19.709], [4.46, 1.616, 17.996], [9.863, 10.397, 21.583], [8.407, 3.569, 17.707], [0.703, 8.615, 19.499], [4.611, 10.397, 21.587], [6.087, 6.896, 22.968], [2.128, 1.651, 23.351], [4.94, 8.646, 23.4], [4.43, 8.707, 18.067], [8.75, 1.648, 21.867], [3.235, 1.578, 19.708], [2.085, 3.402, 21.391], [7.338, 6.901, 21.381], [7.075, 6.945, 19.35], [4.573, 8.276, 15.918], [2.128, 8.65, 23.348], [3.5, 8.647, 21.877], [8.496, 8.647, 19.647], [9.793, 8.542, 18.021], [4.94, 5.147, 23.399], [7.379, 8.649, 23.336], [8.414, 1.601, 19.648], [1.791, 10.414, 19.244], [6.555, 7.057, 16.018], [-0.314, 8.646, 23.396], [4.611, 3.397, 21.587], [10.053, 4.652, 15.108], [6.087, 10.396, 22.969], [8.751, 8.647, 21.866], [6.345, 3.409, 14.358], [5.927, 1.683, 19.413], [5.931, 8.707, 19.586], [4.612, 6.896, 21.585], [3.498, 5.147, 21.878], [2.085, 10.403, 21.392], [3.224, 5.199, 19.752], [0.244, 1.936, 15.746], [3.275, 3.423, 17.854], [0.424, 10.231, 17.595], [1.329, 7.675, 11.874], [7.996, 4.535, 13.594], [0.308, 6.844, 17.673], [1.052, 10.147, 15.327], [8.235, 10.272, 17.503], [0.672, 5.193, 19.614], [6.892, 9.017, 15.532], [3.156, 6.623, 15.242], [2.808, 2.46, 13.991], [4.844, 1.675, 15.932], [5.207, 3.498, 15.62], [10.324, 10.573, 13.591], [3.625, 2.574, 12.436], [4.622, 9.762, 12.743], [5.721, 3.457, 17.595], [9.797, 1.769, 17.764], [4.853, 10.23, 14.791], [10.378, 6.808, 14.198]]}, "run_times": ["melt and quench of 2 cells with the learned potential PET-MAD, 64 runs (165 atoms): 2,120 to 9,281 s each on 4 vCPUs (AMD EPYC, Intel Xeon).", "r²SCAN relaxation, 128 runs (165 atoms): 113 to 1,138 s each on 16 vCPUs (AMD EPYC, Intel Xeon).", "HSE06 single point, 4 runs (165 atoms): 720 to 931 s each on 16 vCPUs (Intel Xeon)."]}